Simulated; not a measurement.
{"formula": "Cu2WO4", "space_group": "P-1", "property": "band gap", "method": {"name": "HSE06, without phonons or spin–orbit coupling, but for the values that name the coupling", "program": "dft", "known_error": "In our tests on 25 oxides of early transition metals to which it gave 2 to 4 eV, HSE06 missed the measured gap, mostly an edge of absorption, by 0.4 eV on average, and was usually too wide."}, "notes": ["The change that spin–orbit coupling makes to the gap is from HSE06 made self-consistent with it.", "Coordinates of k are in the reciprocal axes of the conventional cell.", "The remaining notes are on the crystal's structure and ground state.", "r²SCAN binds monovalent Cu in oxides too weakly against divalent Cu and the metal, by about 0.1 eV for each Cu atom in our test against measurement. So it makes Cu₂O unstable against CuO and Cu, though the real one is stable."], "caution": "The crystal's structure or ground state is in some doubt; see the notes after the results.", "values": {"band_gap_eV": 2.35, "gap_type": "direct", "valence_top_at": "zone-boundary point k = (0, 0.5, 0)", "conduction_bottom_at": "zone-boundary point k = (0, 0.5, 0)", "least_direct_gap_eV": 2.35, "band_gap_with_spin_orbit_eV": 2.29, "least_direct_gap_with_spin_orbit_eV": 2.29}, "measured": ["Measured on Cu2WO4 (P1): band gap 1.97 eV (powder, diffuse reflectance)."], "structure": {"cell": {"a": 5.861, "b": 7.891, "c": 8.141, "alpha": 110.18, "beta": 95.09, "gamma": 92.99}, "sites": [["Cu", "1a", 0, 0, 0], ["Cu", "1b", 0, 0, 0.5], ["Cu", "2i", 0.1282, 0.3616, 0.048], ["Cu", "2i", 0.1429, 0.2423, 0.3368], ["Cu", "2i", 0.2192, 0.7041, 0.4012], ["W", "2i", 0.3476, 0.638, 0.7748], ["W", "2i", 0.4913, 0.072, 0.82], ["O", "2i", 0.1342, 0.6644, 0.6026], ["O", "2i", 0.139, 0.5417, 0.8756], ["O", "2i", 0.2494, 0.0651, 0.6695], ["O", "2i", 0.28, 0.8216, 0.2472], ["O", "2i", 0.2921, 0.9226, 0.9488], ["O", "2i", 0.4196, 0.287, 0.0085], ["O", "2i", 0.4341, 0.1735, 0.2867], ["O", "2i", 0.4891, 0.4537, 0.6582]], "relaxed_in": "r²SCAN", "starting_structure": "a calculated one from the Open Quantum Materials Database"}, "ground_state": {"method": "r²SCAN", "program": "dft", "energy_above_hull_meV_per_atom": 54, "band_gap_eV": 1.3, "band_gap_with_spin_orbit_eV": 1.25, "magnetic_order": "none"}, "notes_on_the_results": {"notes": ["The conduction bands are as low at a point near k = (0.08, 0.43, −0.02), to within 0.01 eV.", "The remaining notes are on the crystal's structure and ground state.", "The crystal's relaxation began in space group P1 with 28 atoms in the primitive cell, and ended within 0.03 Å of the higher symmetry of space group P-1.", "Learned potentials relaxed some other structures of this formula and put them higher, and DFT didn't calculate them, so one may still be lower."]}, "run_times": {"this_property": ["HSE06 single point with band energies (28 atoms, 48 k-points, bands at 7 k-points): 69 s on 32 vCPUs (AMD EPYC).", "HSE06 single point with band energies (28 atoms, 12 k-points, bands at 1 k-point): 28 s on 16 vCPUs (AMD EPYC).", "HSE06+SOC single point with band energies (28 atoms, 12 k-points, bands at 1 k-point): 4.6 min on 32 vCPUs (AMD EPYC).", "Together these used 3.2 vCPU-hours."]}}